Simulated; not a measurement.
{"formula": "KBe2B2O4(BO3)", "space_group": "Pmn2_1", "property": "spin–orbit splittings at the band edges", "method": {"name": "r²SCAN with spin–orbit coupling", "program": "dft", "known_error": "In our tests on 11 semiconductors with no atom heavier than tellurium, r²SCAN's split-off energies were typically 5% under the measured ones (in Carrier and Wei, arXiv:cond-mat/0403409), while its gaps are usually too narrow, and its spin splittings have had only one test against measurement (Sakano et al., arXiv:1205.3005)."}, "notes": ["The bands, and so the gap, were made self-consistent with spin–orbit coupling, with no atom moved.", "Coordinates of k are in the reciprocal axes of the conventional cell.", "The remaining notes are on the crystal's structure and ground state.", "A real form can lie above another if it is made at high pressure or temperature. DFT can also misrank two forms, as r²SCAN puts rutile above anatase, and hcp Co above bcc.", "The gap in r²SCAN is typically 20 to 30% too narrow, by our tests."], "structure": {"cell": {"a": 7.633, "b": 17.46, "c": 4.373}, "sites": [["K", "2a", 0, 0.135, 0], ["K", "2a", 0, 0.6453, 0.3925], ["Be", "4b", 0.1759, 0.4628, 0.2904], ["Be", "4b", 0.189, 0.9582, 0.9834], ["B", "2a", 0, 0.4908, 0.7978], ["B", "2a", 0, 0.9794, 0.4867], ["B", "4b", 0.1601, 0.8146, 0.0487], ["B", "4b", 0.1657, 0.3069, 0.3948], ["O", "2a", 0, 0.2751, 0.4345], ["O", "2a", 0, 0.492, 0.1102], ["O", "2a", 0, 0.8296, 0.1914], ["O", "2a", 0, 0.9726, 0.8], ["O", "4b", 0.1556, 0.4921, 0.6429], ["O", "4b", 0.1575, 0.9859, 0.3358], ["O", "4b", 0.1954, 0.7378, 0.001], ["O", "4b", 0.2054, 0.3739, 0.272], ["O", "4b", 0.236, 0.1276, 0.467]], "relaxed_in": "r²SCAN", "starting_structure": "a measured one from the Crystallography Open Database"}, "values": {"r²SCAN_gap_without_the_coupling_eV": 5.53, "r²SCAN_gap_with_the_coupling_eV": 5.53, "valence_top_at": "near k = (0.46, 0.5, 0)", "conduction_bottom_at": "Γ", "valence_spin_splitting_meV": 3, "conduction_spin_splitting_meV": 0, "conduction_spin_splitting_coefficient_α_eV_Å": "under 0.05"}, "ground_state": {"method": "r²SCAN", "program": "dft", "energy_above_hull_meV_per_atom": 23, "magnetic_order": "none"}, "notes_on_the_results": {"notes": ["Without the coupling, neither edge is a threefold level that lies clear of the other bands, so no split-off energy is given.", "Spins at the valence edge: the band's two branches lie 3.1 meV apart. The edge lies 0.034 Å⁻¹ from the zone-boundary point k = (0.5, 0.5, 0), where time reversal makes them meet, and 1.1 meV higher than the band there. At that point the level is fourfold, or nearly, so no one linear coefficient describes it. In the directions that were tried, a step of 0.004 Å⁻¹ parts the two levels nearest the gap as an α of up to 0.05 eV Å would, which doesn't count.", "Spins at the conduction edge: the band's two branches lie within 1 meV of each other. Near Γ they have no splitting that is linear in k, or one with a coefficient under 0.05 eV Å.", "The remaining notes are on the crystal's structure and ground state.", "Another structure of this formula, a measured one (COD 4102582) in space group C2/c, lies 14 meV per atom below the crystal."]}, "run_times": {"this_property": ["r²SCAN+SOC single point with band energies (52 atoms, 16 k-points, with a search for the band edges over many further k-points): 3.3 min on 16 vCPUs (AMD EPYC)."]}}